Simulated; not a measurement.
{"formula": "TaW2Se2S4", "space_group": "P3m1", "property": "Bader charges", "method": {"name": "r²SCAN+rVV10, with Bader's analysis of the density", "program": "our DFT code", "known_error": "In our tests on over 100 crystals, our DFT code's and VASP's mean charges of an element differed by 0.01 e in the median, and by about 0.3 e at most, in perchlorates, where our DFT code's match a calculation with all the electrons."}, "notes": ["A Bader charge is not an oxidation state: in a salt it's usually smaller, and in an alloy it also counts how the atoms share the space.", "Our own script averages the atoms' charges, and gives any maximum of the density on a bond between two like atoms of a non-metal or metalloid to those atoms.", "Electrons between the atoms, as in an electride, count as an atom's unless the density has a maximum there.", "The values leave out spin–orbit coupling.", "The remaining notes are on the crystal's structure and ground state.", "The magnetic orders were compared without spin–orbit coupling, which is strong on Ta, and can change which is lowest.", "r²SCAN+rVV10 can give a metal moments that are too large, or that the real one lacks, and can choose the wrong order."], "caution": "The crystal's structure or ground state is in some doubt; see the notes after the results.", "structure": {"cell": {"a": 3.258, "c": 19.56}, "sites": [["Ta", "1a", 0, 0, 0], ["W", "1a", 0, 0, 0.3564], ["W", "1b", "1/3", "2/3", 0.6723], ["Se", "1b", "1/3", "2/3", 0.0887], ["Se", "1b", "1/3", "2/3", 0.9114], ["S", "1a", 0, 0, 0.5939], ["S", "1a", 0, 0, 0.7507], ["S", "1b", "1/3", "2/3", 0.2781], ["S", "1b", "1/3", "2/3", 0.4349]], "relaxed_in": "r²SCAN+rVV10", "starting_structure": "a calculated one from the Alexandria database"}, "values": {"mean_charges_e": {"Ta": 1.54, "W": 1.49, "Se": -0.77, "S": -0.74}, "mean_basin_volumes_Å3": {"Ta": 13.1, "W": 13.2, "Se": 25.5, "S": 22.3}}, "ground_state": {"method": "r²SCAN+rVV10", "program": "our DFT code", "energy_above_hull_meV_per_atom": 62, "magnetic_order": "ferromagnetic", "kind_of_order_is_decided_in_this_method": false}, "notes_on_the_results": {"notes": ["The remaining notes are on the crystal's structure and ground state.", "The magnetic order is undecided, since the lowest states are too close to rank with confidence."]}, "run_times": {"this_property": ["Our DFT code, r²SCAN+rVV10 single point with Bader charges (9 atoms, 450 k-points, spin-polarised): 72 s on 16 vCPUs (AMD EPYC)."]}}